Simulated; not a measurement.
{"formula": "InGaSn2S5", "space_group": "Cmc2_1", "property": "Bader charges", "method": {"name": "r²SCAN+rVV10, with Bader's analysis of the density", "program": "our DFT code", "known_error": "In our tests on over 100 crystals, our DFT code's and VASP's mean charges of an element differed by 0.01 e in the median, and by about 0.3 e at most, in perchlorates, where our DFT code's match a calculation with all the electrons."}, "notes": ["Sites are numbered by element in the order of the structure's list, and are given only where an element's atoms differ by 0.05 e or more.", "A Bader charge is not an oxidation state: in a salt it's usually smaller, and in an alloy it also counts how the atoms share the space.", "Our own script averages the atoms' charges, and gives any maximum of the density on a bond between two like atoms of a non-metal or metalloid to those atoms.", "The values leave out spin–orbit coupling."], "caution": "The crystal's structure or ground state is in some doubt; see the notes after the results.", "values": {"mean_charges_e": {"In": 1.42, "Ga": 1.29, "Sn": 1.09, "S": -0.98}, "charges_of_unlike_sites_e": {"Sn1": 1.12, "Sn2": 1.07, "S1": -0.94, "S2": -1.02, "S3": -0.99, "S4": -1.01, "S5": -0.94}, "mean_basin_volumes_Å3": {"In": 15.1, "Ga": 12.1, "Sn": 23.2, "S": 26.4}}, "structure": {"cell": {"a": 3.765, "b": 17.27, "c": 12.643}, "sites": [["In", "4a", 0, 0.1982, 0], ["Ga", "4a", 0, 0.4501, 0.4009], ["Sn", "4a", 0, 0.127, 0.2977], ["Sn", "4a", 0, 0.1377, 0.6431], ["S", "4a", 0, 0.0384, 0.0069], ["S", "4a", 0, 0.2939, 0.646], ["S", "4a", 0, 0.3201, 0.3589], ["S", "4a", 0, 0.3484, 0.997], ["S", "4a", 0, 0.479, 0.7529]], "relaxed_in": "r²SCAN+rVV10", "starting_structure": "a calculated one from the Alexandria database"}, "ground_state": {"method": "r²SCAN+rVV10", "program": "our DFT code", "energy_above_hull_meV_per_atom": 18, "magnetic_order": "none"}, "notes_on_the_results": {"notes": ["The remaining notes are on the crystal's structure and ground state.", "At its size, the gap in r²SCAN+rVV10 is typically 20 to 40% too narrow, by our tests, and can be under half the real one."]}, "run_times": {"this_property": ["Our DFT code, r²SCAN+rVV10 single point with Bader charges (18 atoms, 120 k-points): 24 s on 16 vCPUs (AMD EPYC)."]}}